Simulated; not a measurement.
{"formula": "BaCa4Au5", "space_group": "P4/mmm", "property": "relaxed structure and formation energy", "method": {"name": "r²SCAN", "program": "dft", "known_error": "On alloys and other crystals with few anions or none in our tests, it missed measured formation enthalpies by 0.05 eV per atom and volumes by 1.5% on average. Its competing phases and elements may have used any of our builds. Put on one zero, their energies agreed within 0.13 meV per atom in nine of ten, but about one magnetic run in fifty ended in another state."}, "notes": ["A learned potential took the relaxation's first steps, and DFT finished it. No distortion of lower symmetry was looked for, except any that an order of spins or orbitals brings, so the crystal may be unstable against one.", "The values with spin–orbit coupling rest on a further run, with no atom moved. All the others leave it out.", "The hull is built from a list of measured and predicted phases of these elements, in the same method. Most of those were relaxed by a learned potential and then loosely by DFT, which in a few left the potential's cell as it was.", "In our tests the cohesive energies of 22 transition metals missed by 0.4 eV per atom on average, and a compound carries its elements' errors in proportion.", "The states at the Fermi level are averaged over about 0.1 eV.", "A label such as Ca1 counts that element's sites, in the structure's order.", "The formation energy is relative to bcc Ba, fcc Ca and fcc Au.", "Our list of phases has no other structure of this formula, so none was compared."], "structure": {"cell": {"a": 3.696, "c": 18.242}, "sites": [["Ba", "1a", 0, 0, 0], ["Ca", "2g", 0, 0, 0.2119], ["Ca", "2g", 0, 0, 0.4042], ["Au", "1d", 0.5, 0.5, 0.5], ["Au", "2h", 0.5, 0.5, 0.1219], ["Au", "2h", 0.5, 0.5, 0.3072]], "relaxed_in": "r²SCAN", "before_relaxation": {"source": "a calculated one from the Alexandria database", "space_group": "P4/mmm", "cell": {"a": 3.738, "c": 18.351}, "sites": [["Ba", "1a", 0, 0, 0], ["Ca", "2g", 0, 0, 0.212], ["Ca", "2g", 0, 0, 0.4038], ["Au", "1d", 0.5, 0.5, 0.5], ["Au", "2h", 0.5, 0.5, 0.1219], ["Au", "2h", 0.5, 0.5, 0.3073]]}}, "values": {"formation_energy_eV_per_atom": -0.792, "energy_above_hull_meV_per_atom": 48, "cohesive_energy_eV_per_atom": 3.54, "band_gap_eV": 0.0, "states_at_fermi_level_per_eV_per_atom": 0.63, "unenhanced_sommerfeld_coefficient_mJ_per_K2_per_mol_of_atoms": 1.48, "density_g_per_cm3": 8.55, "volume_Å3_per_atom": 24.91, "magnetic_order": "none", "formation_energy_with_spin_orbit_eV_per_atom": -0.795, "band_gap_with_spin_orbit_eV": 0.0, "states_at_fermi_level_with_spin_orbit_per_eV_per_atom": 0.57, "dimensions_of_bonding": 3, "is_polar": false, "nearest_neighbours_Å": {"Ca–Au": 3.09, "Ba–Au": 3.43}, "neighbours": {"Ba": "8 Au at 3.43 Å, 4 Ba at 3.70 Å and 2 Ca at 3.87 Å", "Ca1": "8 Au (4 at 3.09 and 4 at 3.14 Å), 5 Ca (1 at 3.51 and 4 at 3.70 Å) and 1 Ba at 3.87 Å", "Ca2": "8 Au (4 at 3.14 and 4 at 3.16 Å) and 6 Ca (1 at 3.50, 1 at 3.51 and 4 at 3.70 Å)", "Au1": "8 Ca at 3.14 Å and 2 Au at 3.52 Å", "Au2": "4 Ca at 3.09 Å, 1 Au at 3.38 Å and 4 Ba at 3.43 Å", "Au3": "8 Ca (4 at 3.14 and 4 at 3.16 Å) and 2 Au at 3.38 and 3.52 Å"}, "lowest_mixture_of_other_formulas": [{"formula": "CaAu", "space_group": "P2_1/m", "share_of_atoms": 0.8, "formation_energy_eV_per_atom": -0.853, "structure_is_by_analogy": true}, {"formula": "BaAu", "space_group": "Pnma", "share_of_atoms": 0.2, "formation_energy_eV_per_atom": -0.789, "structure_is_from": "the Materials Project"}], "energy_above_that_mixture_meV_per_atom": 48}, "notes_on_the_results": {"notes": ["No lower state came from starting with parallel spins."]}, "run_times": {"relaxation_and_ground_state": ["The learned potential PET-MAD, first guess at the structure, which DFT may not use (10 atoms): 9 s on 4 vCPUs (AMD EPYC).", "r²SCAN single point, 5 runs (10 atoms): from 11 s (128 k-points, light settings) to 22 s (507 k-points) on 4 vCPUs (AMD EPYC), summing to 84 s.", "r²SCAN relaxation (10 atoms, 144 k-points, 4 steps): 25 s on 4 vCPUs (AMD EPYC).", "r²SCAN single point with band energies (10 atoms, 256 k-points, bands at 124 k-points): 9 s on 16 vCPUs (AMD EPYC).", "r²SCAN single point with density of states (10 atoms, 98 k-points, 784-point k-mesh for the density of states): 35 s on 4 vCPUs (AMD EPYC).", "r²SCAN+SOC single point with density of states (10 atoms, 98 k-points, 784-point k-mesh for the density of states): 38 s on 16 vCPUs (AMD EPYC).", "Together these used 23 vCPU-minutes."]}}